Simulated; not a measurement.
{"formula": "Ta4Nb2W3", "space_group": "P-3m1", "property": "plasma frequency and Fermi velocity", "method": {"name": "r²SCAN", "program": "The DFT code and BoltzTraP2 26.3.1", "known_error": "In our tests on 28 metals, its plasma frequencies missed the measured ones by 13% in the median and were mostly too high, most of all in the magnets Fe and FeSn, at 1.7 and 2.6 times the measured."}, "notes": ["BoltzTraP2 interpolated the bands from 9165 irreducible k-points. The sums over the Fermi surface are at 300 K, without spin–orbit coupling. The plasma frequency is Drude's, unscreened. All electrons are taken to have one mean free path λ, which isn't calculated. Correlations that make electrons heavier are left out."], "structure": {"cell": {"a": 4.61, "c": 8.391}, "sites": [["Ta", "2c", 0, 0, 0.3316], ["Ta", "2d", "1/3", "2/3", 0.112], ["Nb", "2d", "1/3", "2/3", 0.7743], ["W", "1a", 0, 0, 0], ["W", "2d", "1/3", "2/3", 0.4499]], "relaxed_in": "r²SCAN", "starting_structure": "a calculated one from the Alexandria database"}, "values": {"plasma_frequency_eV": 6.8, "rms_fermi_velocity_1e5_m_per_s": 5.71, "resistivity_times_mean_free_path_1e-16_ohm_m2": 6.71, "lowest_plasma_frequency_eV": 6.21, "highest_plasma_frequency_eV": 7.07, "resistivity_times_mean_free_path_along_best_axis_1e-16_ohm_m2": 6.3, "resistivity_times_mean_free_path_along_worst_axis_1e-16_ohm_m2": 7.71}, "ground_state": {"method": "r²SCAN", "program": "dft", "energy_above_hull_meV_per_atom": 16, "magnetic_order": "none"}, "notes_on_the_results": {"notes": ["The plasma frequency is 7.07 eV in the ab plane and 6.21 along c, with a root mean square of 6.80. On their own k-mesh, these sums have 0.93 states per eV and atom at the Fermi level.", "The resistivity times λ is 6.30 × 10⁻¹⁶ Ω m² in the ab plane and 7.71 along c, with a harmonic mean of 6.71."]}, "run_times": {"this_property": ["r²SCAN single point with band energies (9 atoms, 375 k-points, bands at 69 k-points): 12 s on 4 vCPUs (AMD EPYC).", "r²SCAN single point with band energies, 18 runs (9 atoms, 375 k-points): from 10 s (bands at 168 k-points) to 31 s (bands at 1,310 k-points) on 16 vCPUs (AMD EPYC), summing to 6.0 min.", "BoltzTraP2, band interpolation and Boltzmann transport, 4 runs (9 atoms, 8 bands): from 8 s (69 irreducible k-points) to 14 s (1,106 irreducible k-points) on 4 vCPUs, summing to 44 s.", "BoltzTraP2, band interpolation and Boltzmann transport, 2 runs (9 atoms, 8 bands): 50 s (3,178 irreducible k-points) and 6.4 min (9,165 irreducible k-points) on 32 vCPUs (AMD EPYC).", "Together these used 5.5 vCPU-hours."]}}